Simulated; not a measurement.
{"formula": "Zn3In2Te6", "space_group": "R3", "property": "Bader charges", "method": {"name": "r²SCAN+rVV10, with Bader's analysis of the density", "program": "our DFT code", "known_error": "In our tests on over 100 crystals, our DFT code's and VASP's mean charges of an element differed by 0.01 e in the median, and by about 0.3 e at most, in perchlorates, where our DFT code's match a calculation with all the electrons."}, "notes": ["Sites are numbered by element in the order of the structure's list, and are given only where an element's atoms differ by 0.05 e or more.", "A Bader charge is not an oxidation state: in a salt it's usually smaller, and in an alloy it also counts how the atoms share the space.", "Our own script averages the atoms' charges, and gives any maximum of the density on a bond between two like atoms of a non-metal or metalloid to those atoms.", "The values leave out spin–orbit coupling.", "The remaining notes are on the crystal's structure and ground state.", "The gap in r²SCAN+rVV10 is typically 20 to 30% too narrow, by our tests.", "With spin–orbit coupling a gap in r²SCAN+rVV10 is usually too narrow, so it needn't be nearer the real one than the gap without."], "structure": {"cell": {"a": 7.488, "c": 21.419}, "sites": [["Zn", "9b", 0.0026, 0.3141, 0], ["In", "3a", 0, 0, 0.1635], ["In", "3a", 0, 0, 0.4965], ["Te", "3a", 0, 0, 0.2959], ["Te", "3a", 0, 0, 0.6279], ["Te", "3a", 0, 0, 0.949], ["Te", "9b", 0.0006, 0.296, 0.7892]], "relaxed_in": "r²SCAN+rVV10", "starting_structure": "a calculated one, made by putting other elements into a structure from the Materials Project or the Crystallography Open Database and relaxing it with the learned potential PET-OMat"}, "values": {"mean_charges_e": {"Zn": 0.58, "In": 0.82, "Te": -0.56}, "charges_of_unlike_sites_e": {"Te1": -0.62, "Te2": -0.62, "Te3": -0.56, "Te4": -0.53}, "mean_basin_volumes_Å3": {"Zn": 17.3, "In": 23.9, "Te": 41.2}}, "ground_state": {"method": "r²SCAN+rVV10", "program": "our DFT code", "energy_above_hull_meV_per_atom": 19, "magnetic_order": "none"}, "run_times": {"this_property": ["Our DFT code, r²SCAN+rVV10 single point with Bader charges (11 atoms, 5×5×5 k-mesh): 51 s on 4 vCPUs (AMD EPYC)."]}}